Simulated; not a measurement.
{"formula": "BaCaF4", "space_group": "P4/mmm", "property": "electric field gradients and quadrupole couplings", "method": {"name": "r²SCAN", "program": "dft", "known_error": "In our tests on 74 crystals, 83 quadrupole couplings of various elements lay typically 10% from the measured ones, and within 25% four times in five, though small ones can be far off."}, "notes": ["The gradients are for atoms at rest. Vzz is the tensor's principal value of largest size. A coupling is the size of eQVzz/h, for the isotope's tabulated quadrupole moment Q (Stone, IAEA, INDC(NDS)-0833, 2021).", "The remaining notes are on the crystal's structure and ground state.", "The gap of a halide in r²SCAN is typically 25 to 35% too narrow, by our tests."], "caution": "Some of these results are doubtful; see the notes after them.", "structure": {"cell": {"a": 4.072, "c": 5.965}, "sites": [["Ba", "1a", 0, 0, 0], ["Ca", "1d", 0.5, 0.5, 0.5], ["F", "4i", 0, 0.5, 0.2772]], "relaxed_in": "r²SCAN", "starting_structure": "a calculated one from the Alexandria database"}, "values": {"sites": {"Ba": {"Vzz_1e21_V_per_m2": -12.6, "asymmetry": 0.0, "Vzz_axis": "along c", "isotope": "137Ba", "quadrupole_coupling_size_MHz": 72.0, "highest_NQR_line_MHz": 36.0}, "Ca": {"Vzz_1e21_V_per_m2": 1.25, "asymmetry": 0.0, "isotope": "43Ca", "quadrupole_coupling_size_MHz": 1.23, "highest_NQR_line_MHz": 0.264}, "F": {"Vzz_1e21_V_per_m2": 1.95, "asymmetry": 0.91}}}, "ground_state": {"method": "r²SCAN", "program": "dft", "energy_above_hull_meV_per_atom": 63, "magnetic_order": "none"}, "notes_on_the_results": {"notes": ["Where the asymmetry is near 1, Vzz's sign and axis say little."]}, "run_times": {"this_property": ["r²SCAN single point with electric field gradients (6 atoms, 392 k-points): 5 s on 4 vCPUs (AMD EPYC)."]}}